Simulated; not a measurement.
{"capacitor": "A film of wurtzite Al₀.₆₇Sc₀.₃₃N (0001), 8 cation planes thick, at the polar bulk's lattice, between Mo(110) electrodes, with Ti in place of the metal of the electrode's first plane at the top face", "model": "It's a periodic stack at 0 K, which starts as one domain with abrupt, coherent interfaces, though the search may move their outermost anions. One slab of the electrode joins the film's top to the next image's bottom, which shorts the capacitor. The cell's area is 82.9 Å², each plane has 9 of the film's cations, and the electrodes are strained onto it. The alloy is one ordered arrangement, with the same composition in every layer, and its rarer cations in zigzag chains of neighbours across the film, so its gap can differ from a random alloy's. Unless a change is named, the film starts stoichiometric, in whole bilayers. Polarisation is counted from the flat, layered form's, so it points to the metal-polar face.", "method": "Plane-wave PAW DFT in VASP 6.6.1 at 520 eV, with 3 irreducible k-points, Gaussian smearing of 0.15 eV and no spin. For each face the learned potential PET-MAD proposed structures, from a basin-hopping search of the registry and the outermost atoms' places, at one orientation of the electrode. Where it found several low ones, they were ranked by three DFT steps each, in a film of 6 cation planes whose middle was held as in the bulk. The whole stack's atoms and its third cell vector were then relaxed in r²SCAN+rVV10, with PET-MAD proposing the steps. Every other method is a single point on that structure. A barrier is the distance from the Fermi level to the film's band edge, extrapolated to its outermost cations along the straight line of the electrostatic potential at its middle's atoms, whose slope is the field. In a polar (001) fluorite that line is fitted with a tail from each face, which falls to 31% a plane, so its field is the one that the middle would have without the faces' distortions. r²SCAN+rVV10's edges are those of a crystal that repeats the film's middle, on a Γ-centred mesh and without spin–orbit coupling. Each other method's edges are those, moved by its difference from r²SCAN+rVV10 in the bulk. r²SCAN+rVV10, PBEsol, LDA and RPBE, whose gaps are too small, are each self-consistent in the whole stack, as is TASK, whose gap is wider. The values with HSE06's edges keep r²SCAN+rVV10's potential and Fermi level in the stack. The polarisation is the Berry phase of the crystal that repeats the middle, and the displacement field adds the electrons' response to the film's field, by PBEsol's optical permittivity. A layer's offset is null where it lacks a fifth or more of the bulk's anions. A contact is a pair within 1.2 times the sum of its covalent radii, and isn't a bond where anions lie between two metals.", "known_errors": "These ideal interfaces miss our marks against measured ones, which are rough, oxidised and full of defects. Our 52 barriers with HSE06's edges are a mean of 0.6 eV (28%) off, counting three that we couldn't calculate as wholly wrong, and their changes between electrodes 0.47 eV (94%), with 71% of signs right. In GaN the Fermi level always came out too near the valence band, by up to 1.2 eV. In our own tests, HSE06 in the whole stack differed from its edges alone by a mean of 0.15 eV, and by up to 0.7 (25%). An electrode twice as thick moved two stacks' barriers by up to 0.07 eV (3%), and Quantum ESPRESSO matched VASP's PBEsol barriers to a mean of 0.01 eV (under 1%). The barriers' changes on switching also miss our mark. Eight are a mean of 0.7 eV (130%) from measured ones, which is worse than guessing no change. SrRuO₃'s screening length on BaTiO₃ is 2.1 and 3.4 times two measured ones. An electrode twice as thick moved two stacks' changes by 0.05 eV (14 and 10%). The four built-in voltages that we checked against measurements were a mean of 1.3 V (about 190%) off, and two had the wrong sign. These energies have no measured values to be checked against. Faces of nearly the same energy can have very different barriers, and the search can miss a lower one. Between HfO₂, Hf₀.₅Zr₀.₅O₂ and ZrO₂ on one electrode, beyond the usual shift between those films, 30% of the barriers differed by over 0.25 eV (14% of their mean), and the worst by 2.5 eV, which can reverse the change on switching. So such a difference may come from the face that was found, and not from the film or electrode.", "doubts": ["Some of these results are doubtful; see the notes after them."], "the_film's_bulk": {"lattice": "stress-free", "atoms_in_its_cell": 12, "that_cell's_r²SCAN+rVV10_edges_A": [5.636, 5.657, 4.96], "angles_deg": [90.0, 90.0, 119.9], "gaps_eV": {"r²SCAN+rVV10": 3.28, "PBEsol": 2.8, "LDA": 2.75, "RPBE": 2.94, "TASK": 3.93, "HSE06": 4.2}, "the_polar_phase's_r²SCAN+rVV10_polarisation_across_the_film_uC_per_cm2": 106.3, "its_PBEsol_optical_permittivity": 5.7}, "the_electrodes": {"crystal": "bcc Mo", "face": "Mo(110)", "r²SCAN+rVV10_bulk_a_b_c_A": [3.14, 3.14, 3.14], "principal_strains_to_fit_the_film_percent": [3.6, -4.3], "atomic_planes": 5, "atoms_in_its_first_plane": {"Mo": 12}}, "on_switching": {"about": "Each polarity has its own lowest interfaces, so these include any change in their bonding or registry, which a real electrode may not follow. The effective screening length is ε₀ times the barrier's change over the displacement field's, and is negative where that bonding outweighs the imperfect screening.", "the_bottom_electrode": {"electron_barrier_with_the_polarisation_pointing_away_less_towards_it_eV": {"the_methods_agree_in_sign": "yes", "PBEsol_on_a_finer_k-mesh": -0.38}}, "the_top_electrode": {"electron_barrier_with_the_polarisation_pointing_away_less_towards_it_eV": {"the_methods_agree_in_sign": "yes", "r²SCAN+rVV10_with_spin": -0.36}}, "built-in_voltage_as_the_top's_electron_barrier_less_the_bottom's_interpolated_to_no_displacement_field_V": {"the_methods_agree_in_sign": "yes"}, "mean_of_the_two_electron_barriers_upwards_less_downwards_eV": {"r²SCAN+rVV10": -0.02, "PBEsol": -0.05, "LDA": -0.05, "RPBE": -0.04, "TASK": 0.01, "the_methods_agree_in_sign": "too close to tell"}, "energy_polarised_upwards_less_downwards_J_per_m2": {"r²SCAN+rVV10": 0.99, "PBEsol": 0.83, "LDA": 0.82, "RPBE": 1.01, "the_methods_agree_in_sign": "yes", "PBEsol_on_a_finer_k-mesh": 0.88, "r²SCAN+rVV10_with_spin": 0.99}, "r²SCAN+rVV10_voltage_on_the_top_electrode_that_would_make_both_equally_stable_to_first_order_V": -0.45}, "what_the_change_does": {"about": "These are against the same capacitor with no change. The changed face was searched afresh, so they include any change in its reconstruction or registry, which can outweigh a small change's own effect.", "without_the_change": "It stays polar, with 103% of the bulk's polarisation across its middle.", "polarised_upwards": {"outcome": "It stays polar, with 100% of the bulk's polarisation across its middle.", "shift_of_the_top's_electron_barrier_eV": {"r²SCAN+rVV10": -0.57, "PBEsol": -0.52, "LDA": -0.51, "RPBE": -0.53, "TASK": -0.65, "the_methods_agree_in_sign": "yes"}}, "polarised_downwards": {"outcome": "It stays polar, with 105% of the bulk's polarisation across its middle.", "shift_of_the_top's_electron_barrier_eV": {"r²SCAN+rVV10": -0.57, "PBEsol": -0.46, "LDA": -0.45, "RPBE": -0.49, "TASK": -0.71, "the_methods_agree_in_sign": "yes"}}}, "polarised_upwards": {"outcome": "It stays polar, with 100% of the bulk's polarisation across its middle.", "between_the_outermost_cation_planes_A": 17.35, "barriers_at_the_bottom_and_top_eV": {"HSE06's edges on r²SCAN+rVV10's line-up": {"for_electrons": [1.4, 1.2], "for_holes": [2.81, 3.01]}, "r²SCAN+rVV10": {"for_electrons": [1.06, 0.86], "for_holes": [2.24, 2.44]}, "PBEsol": {"for_electrons": [0.83, 0.65], "for_holes": [1.98, 2.16]}, "LDA": {"for_electrons": [0.79, 0.6], "for_holes": [1.97, 2.16]}, "RPBE": {"for_electrons": [0.92, 0.74], "for_holes": [2.03, 2.21]}, "TASK": {"for_electrons": [1.39, 1.14], "for_holes": [2.55, 2.8]}, "PBEsol_on_a_finer_k-mesh": {"for_electrons": [0.83, 0.65], "for_holes": [1.98, 2.16]}, "r²SCAN+rVV10_with_spin": {"for_electrons": [1.06, 0.85], "for_holes": [2.24, 2.45]}}, "r²SCAN+rVV10_in_the_middle": {"upward_polarisation_of_its_structure_at_no_field_uC_per_cm2": 106.2, "upward_displacement_field_uC_per_cm2": 105.6, "strain_across_the_film_percent": 0.0}, "r²SCAN+rVV10_cation_planes_from_the_bottom": {"height_A": [0.0, 2.47, 4.95, 7.43, 9.91, 12.39, 14.88, 17.35], "cations'_offset_above_their_layer's_anions_A": [0.53, 0.49, 0.5, 0.5, 0.5, 0.51, 0.5, -0.1], "that_offset_in_the_bulk_A": [0.5, 0.5, 0.5, 0.5, 0.5, 0.5, 0.5, 0.5], "states_at_the_Fermi_level_per_eV_and_cation": [0.04, 0.0045, 0.00061, 0.00012, 0.00039, 0.0027, 0.017, 0.077], "cations'_mean_Bader_charge_e": [2.18, 2.23, 2.23, 2.22, 2.23, 2.22, 2.1, 1.38]}, "r²SCAN+rVV10_interfaces": {"bottom": {"outermost_cations_to_the_electrode's_first_plane_A": 2.54, "that_plane's_buckling_A": 0.29, "outermost_non-metals'_heights_beyond_those_cations_A": {"N": [0.17, 0.18, 0.29, 0.42, 0.63, 0.68, 0.68, 0.84, 0.85]}, "contacts_from_the_film_to_the_electrode": [{"pair": "N–Mo", "per_nm2": 19.3, "shortest_and_mean_A": [2.07, 2.33]}, {"pair": "Al–Mo", "per_nm2": 14.5, "shortest_and_mean_A": [2.66, 2.95]}, {"pair": "Sc–Mo", "per_nm2": 16.9, "shortest_and_mean_A": [2.75, 3.32]}], "Bader_charge_of_the_electrode's_nearer_half_e_per_nm2": 3.23, "outermost_non-metals'_mean_Bader_charges_e": {"N": -2.02}, "search": "PET-MAD relaxed 192 structures, and DFT tried 4. In J/m² over the chosen one they had 0.00, 0.31, 0.23, 0.30 in r²SCAN+rVV10, roughly, and 0.00, 0.25, 0.29, 0.30 on PET-MAD."}, "top": {"outermost_cations_to_the_electrode's_first_plane_A": 2.5, "that_plane's_buckling_A": 0.75, "outermost_non-metals'_heights_beyond_those_cations_A": {"N": [-0.59, -0.58, -0.56, -0.53, -0.47, -0.43, -0.29, 1.94, 2.39]}, "contacts_from_the_film_to_the_electrode": [{"pair": "N–Ti", "per_nm2": 12.1, "shortest_and_mean_A": [1.96, 2.11]}, {"pair": "N–Mo", "per_nm2": 1.2, "shortest_and_mean_A": [2.26, 2.26]}, {"pair": "Al–Ti", "per_nm2": 21.7, "shortest_and_mean_A": [2.7, 2.93]}, {"pair": "Sc–Ti", "per_nm2": 15.7, "shortest_and_mean_A": [2.86, 3.41]}], "this_face_has_reacted": "The electrode took 2 of the film's N in each cell, against 9 of its cations in a plane.", "Bader_charge_of_the_electrode's_nearer_half_e_per_nm2": 4.58, "outermost_non-metals'_mean_Bader_charges_e": {"N": -2.12}, "search": "PET-MAD relaxed 192 structures, and DFT tried 4. In J/m² over the chosen one they had 0.00, 0.00, 0.01, 0.00 in r²SCAN+rVV10, roughly, and 0.00, 0.02, 0.03, 0.05 on PET-MAD."}}, "r²SCAN+rVV10_structure": {"formula": "Sc24N72Al48Ti12Mo48", "cell_A": [[5.636, 0.0, 0.0], [-2.818, 14.715, 0.0], [1.747, 2.176, 31.336]], "only_these_atoms_are_printed": "those from 0.7 Å inside the outermost cations' planes to 3.7 Å outside", "atoms_x_y_z_A": "Mo -0.57 10.34 -2.70; Mo 4.46 0.40 -2.67; Mo 1.87 7.61 -2.61; Mo 0.74 12.57 -2.59; Mo 3.89 5.16 -2.58; Mo 0.07 2.65 -2.53; Mo 1.68 0.08 -2.52; Mo 0.80 5.28 -2.51; Mo 2.74 2.79 -2.48; Mo -1.08 7.87 -2.48; Mo -2.27 12.57 -2.44; Mo 2.26 9.89 -2.41; N 4.40 1.85 -0.85; N -0.93 11.62 -0.84; N 1.54 2.98 -0.68; N 1.89 12.90 -0.68; N 1.71 6.63 -0.63; N -1.02 7.98 -0.42; N -0.92 4.91 -0.29; N 2.12 9.81 -0.18; N -0.83 14.66 -0.17; Sc 5.55 0.05 -0.09; Sc 0.01 9.76 -0.08; Sc 2.62 4.83 -0.04; Al 0.07 13.03 0.00; Al 2.70 1.63 0.01; Al 2.92 11.47 0.04; Al -0.18 3.23 0.05; Al 2.83 8.07 0.05; Al -0.04 6.53 0.08; N 0.04 6.68 16.76; N 2.57 4.92 16.77; N 2.93 7.97 16.79; N 2.87 1.77 16.82; N 0.03 3.06 16.88; N 2.74 14.66 16.92; Sc -0.83 14.60 17.04; N -0.01 9.79 17.05; Sc 2.12 9.83 17.19; Al 4.65 1.56 17.34; Al 1.85 3.31 17.36; Al 1.80 6.55 17.37; Sc 4.63 4.93 17.38; Al -0.95 8.12 17.45; Al -0.20 11.71 17.49; Al 2.55 12.78 17.50; N 4.44 1.31 19.29; Ti 0.24 9.80 19.47; Ti -2.66 14.61 19.59; Ti 0.26 2.71 19.71; N 1.59 1.26 19.74; Ti 0.18 14.61 19.83; Ti 3.07 2.61 19.84; Ti 2.82 7.48 19.88; Ti 1.70 5.02 19.88; Ti -1.31 12.25 19.89; Ti 1.48 12.12 19.90; Ti 0.05 7.29 19.95; Ti 3.19 9.90 20.04; Ti 4.42 5.04 20.22"}}, "polarised_downwards": {"outcome": "It stays polar, with 105% of the bulk's polarisation across its middle.", "between_the_outermost_cation_planes_A": 17.48, "barriers_at_the_bottom_and_top_eV": {"HSE06's edges on r²SCAN+rVV10's line-up": {"for_electrons": [1.81, 0.83], "for_holes": [2.47, 3.46]}, "r²SCAN+rVV10": {"for_electrons": [1.48, 0.49], "for_holes": [1.9, 2.88]}, "PBEsol": {"for_electrons": [1.22, 0.36], "for_holes": [1.67, 2.52]}, "LDA": {"for_electrons": [1.16, 0.34], "for_holes": [1.68, 2.5]}, "RPBE": {"for_electrons": [1.32, 0.43], "for_holes": [1.71, 2.6]}, "TASK": {"for_electrons": [1.83, 0.68], "for_holes": [2.19, 3.33]}, "PBEsol_on_a_finer_k-mesh": {"for_electrons": [1.21, 0.36], "for_holes": [1.67, 2.52]}}, "upward_field_in_the_film_MV_per_cm": {"r²SCAN+rVV10": -5.6, "PBEsol": -4.9, "LDA": -4.7, "RPBE": -5.1, "TASK": -6.6}, "r²SCAN+rVV10_in_the_middle": {"upward_polarisation_of_its_structure_at_no_field_uC_per_cm2": -111.7, "upward_displacement_field_uC_per_cm2": -114.6, "strain_across_the_film_percent": 0.7}, "r²SCAN+rVV10_cation_planes_from_the_bottom": {"height_A": [0.0, 2.52, 5.02, 7.51, 10.01, 12.51, 14.99, 17.48], "cations'_offset_above_their_layer's_anions_A": [-0.56, -0.53, -0.53, -0.54, -0.54, -0.53, -0.53, -0.61], "that_offset_in_the_bulk_A": [-0.5, -0.5, -0.5, -0.5, -0.5, -0.5, -0.5, -0.5], "states_at_the_Fermi_level_per_eV_and_cation": [0.054, 0.011, 0.0013, 0.00028, 0.00018, 0.0013, 0.0093, 0.075], "cations'_mean_Bader_charge_e": [2.02, 2.22, 2.22, 2.22, 2.22, 2.23, 2.22, 2.15]}, "r²SCAN+rVV10_interfaces": {"bottom": {"outermost_cations_to_the_electrode's_first_plane_A": 2.58, "that_plane's_buckling_A": 0.47, "outermost_non-metals'_heights_beyond_those_cations_A": {"N": [-0.66, -0.63, -0.62, -0.6, -0.58, -0.58, -0.54, -0.54, -0.31]}, "contacts_from_the_film_to_the_electrode": [{"pair": "N–Mo", "per_nm2": 1.2, "shortest_and_mean_A": [2.58, 2.58]}, {"pair": "Al–Mo", "per_nm2": 19.3, "shortest_and_mean_A": [2.74, 3.0]}, {"pair": "Sc–Mo", "per_nm2": 18.1, "shortest_and_mean_A": [2.78, 3.48]}], "Bader_charge_of_the_electrode's_nearer_half_e_per_nm2": -3.37, "outermost_non-metals'_mean_Bader_charges_e": {"N": -2.21}, "search": "PET-MAD relaxed 192 structures, and DFT tried 4. In J/m² over the chosen one they had 0.00, 0.04, 0.25, 0.27 in r²SCAN+rVV10, roughly, and 0.00, 0.20, 0.25, 0.26 on PET-MAD."}, "top": {"outermost_cations_to_the_electrode's_first_plane_A": 2.48, "that_plane's_buckling_A": 0.45, "outermost_non-metals'_heights_beyond_those_cations_A": {"N": [0.22, 0.28, 0.5, 0.52, 0.67, 0.78, 0.81, 0.84, 0.89]}, "contacts_from_the_film_to_the_electrode": [{"pair": "N–Ti", "per_nm2": 22.9, "shortest_and_mean_A": [2.0, 2.29]}, {"pair": "Al–Ti", "per_nm2": 19.3, "shortest_and_mean_A": [2.67, 2.97]}, {"pair": "Sc–Ti", "per_nm2": 15.7, "shortest_and_mean_A": [2.72, 3.26]}], "Bader_charge_of_the_electrode's_nearer_half_e_per_nm2": 5.78, "outermost_non-metals'_mean_Bader_charges_e": {"N": -2.17}, "search": "PET-MAD relaxed 192 structures, and DFT tried 4. In J/m² over the chosen one they had 0.00, 0.02, 0.12, 0.14 in r²SCAN+rVV10, roughly, and 0.00, 0.06, 0.10, 0.11 on PET-MAD."}}, "r²SCAN+rVV10_structure": {"formula": "Sc24N72Al48Mo48Ti12", "cell_A": [[5.636, 0.0, 0.0], [-2.818, 14.715, 0.0], [0.868, -2.642, 31.405]], "only_these_atoms_are_printed": "those from 0.7 Å inside the outermost cations' planes to 3.7 Å outside", "atoms_x_y_z_A": "Mo -1.66 9.85 -2.75; Mo 3.10 0.03 -2.72; Mo -0.73 4.85 -2.66; Mo 4.05 2.41 -2.66; Mo 1.23 2.45 -2.65; Mo 2.19 4.86 -2.60; Mo 2.98 7.46 -2.57; Mo 0.16 7.29 -2.56; Mo -0.64 12.29 -2.55; Mo 2.17 12.20 -2.53; Mo 1.10 9.81 -2.46; Mo 0.29 0.05 -2.27; Al -1.87 13.02 -0.07; Al 3.84 6.52 -0.03; Al 0.96 1.72 -0.03; Al 0.99 11.45 0.00; Al 3.77 3.29 0.00; Al 1.04 8.15 0.01; Sc 3.67 0.01 0.03; Sc -1.83 9.84 0.03; Sc 0.91 4.88 0.07; N 0.17 0.01 0.31; N 0.25 9.79 0.54; N 2.98 4.92 0.54; N -0.09 12.89 0.58; N 2.84 8.02 0.58; N -0.02 6.68 0.60; N 2.74 1.81 0.62; N 2.76 11.60 0.63; N -0.09 3.13 0.66; Sc 0.17 0.08 17.41; Sc 2.97 4.78 17.45; Al 0.05 13.08 17.46; Al 2.82 11.55 17.47; Al 3.01 1.63 17.47; Al 0.16 3.22 17.48; Al 2.79 8.07 17.50; Sc 0.04 9.82 17.54; Al 0.00 6.56 17.54; N 3.54 9.79 17.70; N 0.90 4.92 17.76; N 0.92 14.69 17.97; N 1.03 11.60 18.00; N -1.73 13.05 18.15; N 1.29 1.80 18.26; N 3.82 6.56 18.29; N 4.09 3.03 18.32; N 1.00 8.02 18.37; Ti 3.37 9.69 19.76; Ti -0.99 14.71 19.78; Ti 1.11 4.74 19.86; Ti 2.19 7.06 19.92; Ti -0.02 2.21 19.94; Ti 1.23 11.85 19.97; Ti 3.99 4.75 19.97; Ti 2.78 2.47 19.99; Ti 1.74 14.47 19.99; Ti -1.59 12.14 20.02; Ti -0.71 7.28 20.06; Ti 0.48 9.43 20.21"}}, "notes_on_the_results": {"doubts": ["With the film polarised upwards, the top face reacted in the search and isn't abrupt, as the electrode took 2 of the film's N in each cell, against 9 of its cations in a plane.", "A finer k-mesh moves one of its differences of energy by 0.21 eV a cell (by 5%), as is shown beside it."]}, "run_times": ["r²SCAN+rVV10 relaxation of the film's bulk crystal in VASP (12 atoms): 1,844 s on 32 vCPUs (AMD EPYC).", "r²SCAN+rVV10, PBEsol, LDA, RPBE, TASK band edges of the film's bulk crystal in VASP (12 atoms): 82 s on 32 vCPUs (Intel Xeon).", "HSE06 band edges of the film's bulk crystal in VASP (12 atoms): 927 s on 32 vCPUs (AMD EPYC).", "r²SCAN+rVV10 Berry phases and PBEsol optical permittivity of the film's bulk crystal in VASP (12 atoms): 672 s on 32 vCPUs (AMD EPYC).", "r²SCAN+rVV10 relaxation of an electrode's bulk crystal in VASP (2 atoms): 164 s on 16 vCPUs (AMD EPYC).", "search for an interface's structure with the learned potential PET-MAD, 4 runs (132 atoms): 553 to 781 s each on 32 vCPUs (AMD EPYC, Intel Xeon).", "first relaxation of a capacitor with the learned potential PET-MAD, 18 runs (168 to 204 atoms): 15 to 27 s each on 8 vCPUs (AMD EPYC, Intel Xeon).", "r²SCAN+rVV10 relaxation of a capacitor in VASP, with steps from PET-MAD, 20 runs (168 to 204 atoms): 2,495 to 11,369 s each on 32 vCPUs (AMD EPYC, Intel Xeon).", "r²SCAN+rVV10 single point of a capacitor in VASP, with Bader charges by critic2, 3 runs (204 atoms): 1,522 to 1,741 s each on 32 vCPUs (AMD EPYC, Intel Xeon).", "PBEsol, LDA, RPBE single points of a capacitor in VASP, 3 runs (204 atoms): 2,003 to 2,718 s each on 32 vCPUs (AMD EPYC, Intel Xeon).", "PBEsol single point of a capacitor in VASP, 3 runs (204 atoms): 1,101 to 1,819 s each on 32 vCPUs (AMD EPYC, Intel Xeon).", "r²SCAN+rVV10 single point of a capacitor with spin in VASP, 3 runs (204 atoms): 2,960 to 6,627 s each on 32 vCPUs (AMD EPYC, Intel Xeon).", "TASK single point of a capacitor in VASP, 3 runs (204 atoms): 1,879 to 3,376 s each on 32 vCPUs (AMD EPYC).", "r²SCAN+rVV10 band edges and Berry phase of a crystal that repeats the film's middle in VASP, 3 runs (12 atoms): 86 to 150 s each on 32 vCPUs (AMD EPYC)."]}